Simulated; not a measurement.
{"material": "amorphous Hf₈₃La₁₇ oxynitride with 31% N", "family": "amorphous high-κ oxides", "design": {"base": "Hf", "second": "La", "second_percent": 17, "third": null, "third_percent": 0, "fourth": null, "fourth_percent": 0, "nitrogen": 31}, "nominal_atomic_percent": {"Hf": 31.23, "La": 6.4, "N": 19.34, "O": 43.04}, "method": "One cell of this glass, which learned potentials quenched from the melt and DFT then relaxed. One cell's values scatter about the glass's. Springs kept the hot anions from pairing. So fast a quench leaves more disorder than a real glass has, and the composition may really crystallise or unmix. VASP then calculated the cells in r²SCAN+rVV10 at one k-point, without spin. A cell counts as relaxed if no force is over 0.15 eV/Å. A learned potential proposes how the ions follow a strain or a field, and directions in which it slides are pinned. That can leave one cell's modulus a fifth too high. The moduli are Voigt's averages, an upper bound. Neighbours are counted within 1.32 times the cation's usual distance to its three nearest anions, and their means are over the cations. The mean bond length averages each kind of bond's median. The formation energy is from the elements' crystals and molecules, whose runs had their own cutoff and k-meshes, with no correction. The electrons' responses are plain r²SCAN's. The spectrum is of independent electrons on a finer mesh, with the empty bands raised by HSE06's shift. Tauc's line is fitted where α is 30,000 to 200,000 per cm, and no gap is given where it ends well below the cells' lowest transitions. The index is at 633 nm, from ε∞ in a finite field, with that spectrum's dispersion.", "check_against_measurements": {"summary": "Against measurements on dense films and bulk glasses of oxides and oxynitrides, this method's mean error, and its root-mean-square error in a change, were: density 1% low and 5% (45 cases); Young's modulus 18% low and 21% (29 cases); index 1% high and 3% (34 cases); dielectric constant κ 3% low and 37% (76 cases); Tauc gap 13% low and 23% (31 cases, and 1 with no value). Over amorphous materials of all sorts, they were 1% high and 2% for 50 bond lengths, and 1% high and 13% for 53 coordination numbers. No formation energy or thermal conductivity was compared.", "properties": {"density": {"bar": "met", "least_change_taken_as_resolved": "12%"}, "Young's modulus": {"bar": "missed, with an error in a change of 21% (23% among films), against a bar of 11% and 64% for predicting no change", "least_change_taken_as_resolved": "26%"}, "refractive index": {"bar": "missed, with an error in a change of 4.1% among films, against a bar of 3.5% and 19% for predicting no change", "least_change_taken_as_resolved": "7%"}, "dielectric constant κ": {"bar": "missed, with an error in a change of 37% (45% among films), against a bar of 15% and 90% for predicting no change", "least_change_taken_as_resolved": "57%"}, "Tauc gap": {"bar": "missed, with an error in a change of 23%, against a bar of 9% and 39% for predicting no change", "least_change_taken_as_resolved": "26%"}, "mean bond length": {"bar": "missed, with an error in a change of 2.7% among films, against a bar of 2% and 22% for predicting no change", "least_change_taken_as_resolved": "4%"}, "mean coordination number": {"bar": "missed, with an error in a change of 13% (15% among films), against a bar of 10% and 69% for predicting no change", "least_change_taken_as_resolved": "17%"}}}, "atoms_in_the_cell": {"Hf": 31, "La": 7, "N": 19, "O": 44}, "density_g_per_cm3": 9.131, "youngs_modulus_gpa": 134.409, "mean_coordination": 6.158, "mean_bond_length_angstrom": 2.216, "formation_energy_ev_per_atom": -3.084, "bulk_modulus_gpa": 117.942, "shear_modulus_gpa": 51.299, "failures": [], "structure_from_the_learned_potential": {"cubic_cell_side_angstrom": 11.137, "positions_angstrom": {"Hf": [[4.82, 10.359, 10.642], [0.951, 5.985, 9.926], [8.543, 0.761, 3.5], [10.189, 6.74, 1.248], [8.58, 10.131, 9.617], [9.896, 3.792, 3.955], [9.648, 9.479, 6.546], [1.616, 5.778, 2.72], [0.141, 3.635, 0.75], [10.912, 1.655, 9.506], [6.544, 7.301, 11.008], [7.584, 9.214, 2.2], [9.017, 6.559, 7.99], [6.905, 4.646, 5.635], [4.913, 1.703, 1.584], [7.876, 1.745, 10.84], [10.582, 9.381, 3.397], [0.194, 4.275, 6.846], [3.533, 5.104, 8.028], [3.927, 5.1, 0.485], [10.758, 0.478, 1.12], [0.451, 9.132, 9.458], [6.041, 0.04, 8.108], [4.743, 7.138, 3.467], [4.696, 2.526, 6.809], [2.071, 10.934, 7.186], [3.882, 3.929, 4.076], [6.733, 4.782, 8.922], [2.798, 2.126, 10.079], [9.38, 6.77, 4.57], [3.471, 8.086, 8.967]], "La": [[1.448, 1.631, 3.92], [6.144, 7.986, 6.666], [7.213, 4.602, 1.678], [4.478, 10.607, 4.243], [8.796, 1.636, 6.788], [1.913, 7.54, 5.915], [2.319, 8.852, 1.412]], "N": [[3.132, 5.982, 9.806], [4.001, 3.012, 0.355], [4.351, 10.901, 1.364], [0.322, 7.655, 10.973], [9.035, 8.001, 2.936], [0.226, 10.118, 7.481], [5.798, 5.434, 10.883], [6.713, 0.07, 10.163], [10.669, 4.945, 2.379], [9.245, 10.583, 2.056], [8.181, 4.767, 7.36], [8.244, 5.118, 4.077], [10.55, 10.671, 10.444], [7.827, 10.273, 7.537], [9.835, 2.21, 0.175], [9.521, 10.805, 4.907], [8.573, 7.537, 6.277], [0.596, 7.588, 2.677], [5.418, 4.505, 7.447]], "O": [[6.107, 7.693, 1.957], [6.839, 10.83, 3.273], [3.421, 3.067, 8.38], [2.454, 9.538, 10.075], [1.931, 5.18, 6.867], [5.008, 4.824, 2.515], [4.044, 6.957, 7.324], [8.236, 6.423, 0.712], [9.603, 8.489, 8.778], [1.281, 1.665, 0.499], [7.771, 9.039, 0.13], [2.97, 9.216, 7.173], [8.945, 1.037, 9.117], [3.34, 8.623, 3.673], [5.629, 3.205, 5.055], [3.063, 5.913, 4.299], [1.566, 1.011, 8.783], [1.466, 7.547, 8.486], [8.334, 2.485, 4.618], [4.72, 8.28, 10.744], [1.041, 3.475, 9.902], [5.175, 9.336, 8.51], [4.021, 1.916, 3.314], [10.86, 8.359, 5.187], [6.576, 1.905, 7.516], [4.153, 0.671, 9.45], [7.418, 3.424, 10.146], [10.418, 5.182, 10.917], [2.074, 3.772, 3.127], [10.789, 5.42, 5.226], [1.73, 5.071, 0.759], [10.523, 2.74, 7.882], [3.079, 2.927, 5.638], [10.339, 2.013, 2.81], [10.808, 5.692, 8.244], [5.698, 6.105, 5.033], [11.071, 2.869, 5.351], [6.963, 2.092, 1.546], [5.739, 8.671, 4.56], [4.54, 0.466, 6.64], [0.867, 10.589, 2.462], [3.341, 6.699, 1.803], [7.23, 6.849, 9.007], [2.16, 11.108, 5.228]]}}, "structure_relaxed_by_dft": {"cubic_cell_side_angstrom": 11.078, "positions_angstrom": {"Hf": [[5.14, 10.164, 10.756], [0.951, 5.923, 9.86], [8.423, 0.861, 3.429], [10.134, 6.722, 1.192], [8.51, 10.18, 9.529], [9.826, 3.81, 3.919], [9.596, 9.486, 6.477], [1.563, 5.77, 2.739], [0.261, 3.594, 0.825], [10.964, 1.672, 9.465], [6.469, 7.25, 10.832], [7.279, 9.11, 2.404], [8.941, 6.561, 7.93], [6.889, 4.526, 5.537], [5.011, 1.615, 1.678], [7.94, 1.843, 10.813], [10.453, 9.362, 3.358], [0.164, 4.295, 6.797], [3.537, 5.072, 8.014], [3.899, 5.048, 0.517], [10.671, 0.448, 1.105], [0.41, 9.071, 9.368], [5.941, 0.11, 8.127], [4.78, 6.97, 3.425], [4.612, 2.527, 6.725], [2.136, 10.876, 7.139], [3.74, 3.809, 3.988], [6.711, 4.716, 8.805], [2.903, 2.0, 10.093], [9.292, 6.77, 4.52], [3.45, 8.054, 8.955]], "La": [[1.324, 1.554, 3.938], [6.095, 7.999, 6.559], [7.197, 4.694, 1.599], [4.422, 10.516, 4.214], [8.79, 1.653, 6.762], [1.932, 7.518, 5.848], [2.278, 8.772, 1.289]], "N": [[3.109, 5.959, 9.777], [4.063, 2.936, 0.461], [4.471, 10.725, 1.478], [0.371, 7.605, 10.924], [8.933, 7.968, 2.867], [0.232, 10.089, 7.427], [5.729, 5.374, 10.734], [6.78, 0.263, 10.076], [10.587, 4.952, 2.354], [9.086, 10.546, 2.041], [8.171, 4.719, 7.239], [8.169, 5.14, 3.977], [10.465, 10.613, 10.378], [7.774, 10.295, 7.509], [9.887, 2.219, 0.186], [9.439, 10.808, 4.855], [8.486, 7.557, 6.236], [0.59, 7.583, 2.678], [5.395, 4.449, 7.323]], "O": [[6.127, 7.352, 1.892], [6.661, 11.012, 3.312], [3.514, 3.02, 8.424], [2.347, 9.473, 9.995], [1.925, 5.13, 6.881], [4.952, 4.788, 2.532], [4.081, 6.911, 7.319], [8.233, 6.53, 0.474], [9.491, 8.436, 8.781], [1.329, 1.543, 0.449], [7.147, 9.197, 0.224], [3.035, 9.158, 7.15], [8.978, 1.1, 9.066], [3.441, 8.411, 4.02], [5.483, 3.181, 4.957], [2.987, 5.745, 4.29], [1.66, 1.008, 8.717], [1.451, 7.498, 8.407], [8.203, 2.584, 4.638], [4.568, 8.176, 10.781], [1.138, 3.45, 9.911], [5.266, 9.228, 8.581], [3.919, 1.781, 3.301], [10.77, 8.349, 5.145], [6.508, 1.912, 7.399], [4.255, 0.526, 9.571], [7.537, 3.567, 10.177], [10.412, 5.12, 10.884], [1.944, 3.652, 2.969], [10.741, 5.425, 5.142], [1.749, 5.102, 0.774], [10.544, 2.76, 7.862], [2.937, 2.857, 5.595], [10.244, 2.051, 2.787], [10.716, 5.679, 8.195], [5.718, 6.109, 5.031], [10.935, 2.848, 5.336], [7.051, 2.165, 1.613], [6.045, 8.629, 4.117], [4.389, 0.456, 6.7], [0.842, 10.518, 2.438], [3.317, 6.682, 1.855], [7.107, 6.797, 8.837], [2.138, 10.95, 5.168]]}}, "run_times": ["melt and quench on the learned potential PET-MAD-S 1.6 (with VASP's single points, to correct its pressure), 6 runs (101 atoms): 7,270 to 12,261 s each on 4 vCPUs (AMD EPYC).", "r²SCAN+rVV10 relaxation in VASP, 6 runs (101 atoms): 963 to 2,124 s each on 16 vCPUs (AMD EPYC).", "r²SCAN response to a field in VASP, 4 runs (101 atoms): 2,807 to 7,170 s each on 16 vCPUs (AMD EPYC).", "r²SCAN+rVV10 force constants in VASP, 4 runs (101 atoms): 1,090 to 1,402 s each on 16 vCPUs (AMD EPYC).", "r²SCAN+rVV10 elastic constants in VASP, 6 runs (101 atoms): 1,760 to 4,126 s each on 16 vCPUs (AMD EPYC, Intel Xeon).", "HSE06 levels in VASP, 4 runs (101 atoms): 339 to 623 s each on 16 vCPUs (AMD EPYC, Intel Xeon).", "r²SCAN optical spectrum in VASP, 4 runs (101 atoms): 1,277 to 1,384 s each on 16 vCPUs (AMD EPYC)."]}